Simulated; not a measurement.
{"formula": "Cs2CrI6", "space_group": "Fm-3m", "property": "Bader charges", "method": {"name": "r²SCAN+U+rVV10 (U = 1 eV on Cr), with Bader's analysis of the density", "program": "our DFT code", "known_error": "In our tests on over 100 crystals, our DFT code's and VASP's mean charges of an element differed by 0.01 e in the median, and by about 0.3 e at most, in perchlorates, where our DFT code's match a calculation with all the electrons."}, "notes": ["A Bader charge is not an oxidation state: in a salt it's usually smaller, and in an alloy it also counts how the atoms share the space.", "Our own script averages the atoms' charges, and gives any maximum of the density on a bond between two like atoms of a non-metal or metalloid to those atoms.", "Electrons between the atoms, as in an electride, count as an atom's unless the density has a maximum there.", "The values leave out spin–orbit coupling.", "The remaining notes are on the crystal's structure and ground state.", "r²SCAN+U+rVV10 can choose the wrong magnetic order, or give one to a crystal that really has none."], "caution": "The crystal's structure or ground state is in some doubt; see the notes after the results.", "values": {"mean_charges_e": {"Cs": 0.82, "Cr": 1.26, "I": -0.48}, "mean_basin_volumes_Å3": {"Cs": 37.8, "Cr": 11.5, "I": 45.8}}, "structure": {"cell": {"a": 11.314}, "sites": [["Cs", "8c", 0.25, 0.25, 0.25], ["Cr", "4a", 0, 0, 0], ["I", "24e", 0.2423, 0, 0]], "relaxed_in": "r²SCAN+U+rVV10 (U = 1 eV on Cr)", "starting_structure": "a calculated one from the Alexandria database"}, "ground_state": {"method": "r²SCAN+U+rVV10", "program": "our DFT code", "energy_above_hull_meV_per_atom": 43, "magnetic_order": "antiferromagnetic"}, "notes_on_the_results": {"notes": ["The remaining notes are on the crystal's structure and ground state.", "The crystal comes out as a metal with its U, which suits insulators: a U favours moments, and an order of charges or orbitals that would open a gap can be missed."]}, "run_times": {"this_property": ["Our DFT code, r²SCAN+U+rVV10 single point with Bader charges (18 atoms, 108 k-points, spin-polarised): 60 s on 16 vCPUs (Intel Xeon)."]}}